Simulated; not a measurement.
{"formula": "NaAuNpSe3", "space_group": "Cmcm", "property": "orbital make-up of the electronic states", "method": {"name": "r²SCAN+rVV10, with Löwdin's projections of the states", "program": "our DFT code", "known_error": "In our tests on 61 crystals, our DFT code and VASP agreed within 0.05 eV on a centre and 1 point on a share nine times in ten, but another choice of orbitals often changes a share by 10 to 60% of itself, and typically moves a centre by 0.1 eV, or by 0.3 for an early metal's d and 0.7 for a metal's p."}, "notes": ["Our DFT code projects the states on free atoms' orbitals, made orthogonal by Löwdin's method, and our own script averages over energy, so counts and shares are approximate.", "A shell's centre is the mean energy of the middle 80% of its filled states, over all its element's atoms, and its marks are the means around their 10% and 90% points. Its count includes its share of the bonds, so a formally empty shell has one too.", "Energies are from the valence-band top, and states are counted down to −12 eV, or −17 for Np 6d and Se 4p. A shell may have gaps between its marks, so its centre is a mean and needn't be a level. Weight in a distant band can pull a mark far out, and the centre too.", "In reality the 5f states of Np are much changed by spin–orbit coupling and by correlation, which are left out, so their figures are only a rough guide.", "The shares of the highest filled and the lowest empty state are means over any states that are degenerate with them. Those within 0.3 eV can differ, since a flatter band nearby can outweigh that state.", "The rest of the states lies in shells that aren't named, such as most elements' outer s, or in no orbital, as between the atoms. Most metals' empty p shells aren't projected on, so their neighbours' counts and shares take in part of that weight.", "The d shell of Np is wide enough to take in part of the neighbours' states, so its weight in the filled states can be too high.", "These states are calculated without spin–orbit coupling, which would split Au 5d and Se 4p.", "The remaining notes are on the crystal's structure and ground state.", "A partly filled 5f shell has several states in r²SCAN, and a calculation can end in one that is up to 0.1 eV per atom above the lowest, with another gap and another ranking of the magnetic orders.", "The ground state's moments on neptunium are the spins alone, without the orbital moments that spin–orbit coupling brings. The real moments on neptunium, and their order, may be quite different, or they may vanish.", "r²SCAN puts the filled 5f levels of neptunium too high and the empty ones too low, so the real gap may be much wider than r²SCAN's.", "r²SCAN+rVV10 can choose the wrong magnetic order, or give one to a crystal that really has none."], "caution": "The crystal's structure or ground state is in some doubt; see the notes after the results.", "values": {"filled_shells": {"Au 5d": {"electrons_per_atom": 9.5, "centre_eV": -3.97, "lower_mark_eV": -5.0, "upper_mark_eV": -1.3}, "Np 6d": {"electrons_per_atom": 2.4, "centre_eV": null, "lower_mark_eV": null, "upper_mark_eV": -1.1}, "Np 5f": {"electrons_per_atom": 4.0, "centre_eV": -0.9, "lower_mark_eV": -1.9, "upper_mark_eV": -0.4}, "Se 4p": {"electrons_per_atom": 4.5, "centre_eV": -2.47, "lower_mark_eV": -4.9, "upper_mark_eV": -0.6}}, "shares_within_0.3_eV_of_the_valence_band_top_percent": {"Se 4p": 47, "Np 5f": 33, "Au 5d": 14, "Np 6d": 3, "the rest": 3}, "shares_within_0.3_eV_of_the_conduction_band_bottom_percent": {"Np 5f": 82, "Se 4p": 11, "Np 6d": 3, "Au 5d": 2, "the rest": 2}, "shares_of_the_highest_filled_state_percent": {"Se 4p": 62, "Au 5d": 21, "Np 5f": 15, "the rest": 1}, "shares_of_the_lowest_empty_state_percent": {"Np 5f": 80, "Se 4p": 11, "Au 5d": 4, "Np 6d": 4, "the rest": 1}, "other_spins_edge_below_the_valence_band_top_eV": 0.07, "other_spins_edge_above_the_conduction_band_bottom_eV": 0.83, "top_and_bottom_have_opposite_spins": true}, "structure": {"cell": {"a": 4.099, "b": 13.528, "c": 10.641}, "sites": [["Na", "4c", 0, 0.2404, 0.25], ["Au", "4c", 0, 0.5365, 0.25], ["Np", "4a", 0, 0, 0], ["Se", "4c", 0, 0.9126, 0.25], ["Se", "8f", 0, 0.3587, 0.5516]], "relaxed_in": "r²SCAN+rVV10", "starting_structure": "a calculated one from the Open Quantum Materials Database"}, "ground_state": {"method": "r²SCAN+rVV10", "program": "our DFT code", "energy_above_hull_meV_per_atom": null, "magnetic_order": "ferromagnetic", "kind_of_order_is_decided_in_this_method": false}, "notes_on_the_results": {"notes": ["Part of Np 6d lies far down, among the s bands, which pull its lower mark down to −12.5 eV, and can pull its centre too, which comes out at −3.90 eV, so neither is given as a value.", "The remaining notes are on the crystal's structure and ground state.", "The magnetic order is undecided, since the states that were compared may fill their orbitals differently.", "Two rougher runs on one structure, from the same starting spins, ended 30 meV per atom apart, probably in different states of the electrons, so the differences between the crystal's magnetic orders are in doubt."]}, "run_times": {"this_property": ["Our DFT code, r²SCAN+rVV10 single point with density of states (12 atoms, 192 k-points, 1,176-point k-mesh for the density of states, spin-polarised): 2.9 min on 16 vCPUs (Intel Xeon).", "Our DFT code, r²SCAN+rVV10 single point with density of states (12 atoms, 484 k-points, 1,176-point k-mesh for the density of states, spin-polarised): 4.6 min on 32 vCPUs (AMD EPYC).", "Together these used 3.3 vCPU-hours."]}}